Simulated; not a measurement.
{"material": "amorphous SiO₂/largely crystalline HfO₂ with an oxide layer of 50% Be and 50% Sn", "family": "dipole layers between amorphous silica and largely crystalline hafnia", "design": {"dopant": "Sn", "codopant": "Be", "share": 50}, "added_cations_1e14_per_cm2": {"Be": 3.63, "Sn": 3.63}, "method": "Learned potentials made this structure. NEP89 quenched the two films, and PET-MAD relaxed them, and then, with every mass set to 25 u, melted the middle of the stack at 5000 K, held it at 3200 K for 4.5 ps, cooled it to 1400 K in 9 ps and then to 100 K, and relaxed it. r²SCAN at 500 eV (PAW, Γ point, dipole correction) then relaxed it for up to 12 steps, towards 0.12 eV/Å. Atoms tagged 0 stayed where the potentials put them, and those tagged 2 moved as one body. The undoped stacks' and crystalline oxides' values were calculated beforehand in the DFT code, with the same PAW files. A threshold shift is the vacuum step of a blank, which is the same stack with a layer of HfO₂, less this stack's.", "check_against_measurements": "This method missed its check: for six elements, differences between mean shifts were 0.32 V off, where 0.25 was allowed and predicting no change gives 0.44. That supports a large change's direction, and not its size. The other quantities are unchecked. No measured shift was compared for Be. No measured shift was compared for Sn.", "limits": "There is no silicon channel, gate metal or fixed charge, and the layer was put at the interface by hand. The potentials have no explicit long-range electrostatics. PET-MAD's energies favour large dipoles more than r²SCAN's do, so it probably exaggerates differences between layers. The slab's free faces can set its gap. The melt's height is fixed by an assumed volume for each oxide, which the added thickness mostly repeats.", "note": "This is one small glass. Its step scatters from glass to glass by 0.6 to 1.2 V, depending on the layer, so only the mean of many is a prediction. A state's shares are as the DFT code divides it among the atoms, and another division would give other shares.", "zero_of_the_shifts": "The blank only adds HfO₂ to HfO₂, which should shift nothing, yet its vacuum step lies 0.26 ± 0.05 V from that of the stack with no layer, for an unknown cause. So the zero of these shifts is unsure by about that much, and those from the blank were mostly more negative than the measured ones.", "threshold_shift_of_all_cells_V": {"mean": -0.002, "standard_error": 0.074, "cells": 120, "mean_from_the_stack_with_no_layer": 0.257}, "r2SCAN": {"vacuum_step_hafnia_less_silica_eV": -2.261, "slab_gap_eV": 3.17, "highest_filled_state_shares": {"O": 0.96, "Si": 0.01, "Hf": 0.0, "Sn": 0.02, "Be": 0.01}, "lowest_empty_state_shares": {"O": 0.58, "Si": 0.03, "Hf": 0.04, "Sn": 0.34, "Be": 0.02}, "threshold_shift_V": 1.159, "largest_force_left_eV_per_angstrom": 0.082, "dopants": {"Be": {"effective_coordination_number": 2.95, "oxygen_bond_angstrom": 1.546, "share_of_its_oxygens_on_Si": 0.42, "share_of_its_oxygens_on_Hf": 0.5}, "Sn": {"effective_coordination_number": 5.16, "oxygen_bond_angstrom": 2.073, "share_of_its_oxygens_on_Si": 0.33, "share_of_its_oxygens_on_Hf": 0.56}}, "Si_O_Si_bridges": 43, "oxygens_on_one_Si": 10, "O_O_bonds": 0}, "structure_from_the_learned_potentials": {"cell_angstrom": [10.5, 10.5, 28.0], "elements": "O Si O Si O O Si Si O Si O Si O O O O Si O O O O Si Si O O O Si O O O O O Si O O O O Si O O O O Si O O Si Si Si O O O Si O O Si O O O O O O Si Si O O O O O Si Si Si Si O O O O O Hf O Hf O Hf O O O O Hf O O O Hf O O O Hf Hf O O O O O Hf O O O Hf O O O O O Hf Hf Hf Hf Hf Hf O O Hf O O O O Hf Hf O Hf O O Hf O Hf O O O O Hf Hf Hf O O O O Sn O O O O O Sn Sn O O O Be O Sn Be O Be Be O O", "tags": "11000111100000111010100001100110101010001001010000001100100111111111110012121112111122121221121111122122122212211212212221221212222211112212121111111111111111111111", "positions_angstrom": [[5.578, 10.319, 15.392], [6.932, 2.428, 10.951], [5.775, 4.204, 5.308], [0.482, 7.724, 5.951], [7.397, 4.171, 7.318], [2.704, 3.878, 9.868], [5.523, 0.076, 10.491], [3.101, 7.968, 14.541], [3.612, 4.808, 12.362], [7.151, 4.893, 5.871], [1.87, 5.605, 8.187], [2.647, 4.184, 8.197], [4.549, 8.046, 6.209], [10.038, 4.964, 7.183], [7.124, 2.823, 9.394], [6.237, 5.743, 10.573], [5.924, 6.986, 9.637], [0.224, 9.252, 5.407], [7.374, 7.772, 9.615], [6.677, 8.81, 7.322], [5.531, 1.642, 10.948], [1.114, 0.074, 5.86], [10.056, 5.0, 5.552], [2.691, 8.866, 8.112], [0.391, 0.531, 7.228], [9.962, 1.16, 9.466], [2.368, 4.271, 11.436], [0.072, 7.45, 7.527], [1.223, 1.496, 5.078], [10.045, 5.893, 9.612], [0.269, 1.18, 11.906], [8.544, 4.627, 5.047], [3.403, 8.939, 9.598], [0.797, 4.043, 5.071], [2.005, 3.039, 12.523], [3.434, 2.932, 5.363], [6.837, 10.262, 9.566], [5.918, 7.465, 6.84], [4.088, 4.281, 7.462], [10.306, 6.548, 5.069], [1.66, 7.284, 14.26], [8.363, 1.619, 7.413], [0.286, 5.98, 8.207], [9.918, 3.433, 10.719], [2.669, 10.062, 5.913], [7.108, 5.266, 11.843], [9.507, 0.617, 8.035], [7.537, 9.067, 8.668], [5.611, 6.534, 8.133], [2.092, 7.518, 5.899], [8.942, 9.605, 8.14], [4.738, 3.371, 6.265], [8.218, 1.547, 11.4], [1.086, 7.47, 17.004], [7.131, 2.637, 7.802], [1.788, 3.089, 7.325], [6.872, 3.691, 11.919], [5.706, 2.26, 7.036], [6.842, 6.506, 5.903], [6.436, 5.954, 13.112], [4.225, 10.35, 9.556], [9.715, 1.827, 10.886], [5.668, 6.066, 14.517], [9.292, 7.558, 15.76], [5.166, 4.565, 15.101], [2.381, 8.907, 10.818], [3.459, 9.104, 13.443], [2.808, 0.619, 12.414], [1.513, 1.498, 12.874], [10.032, 5.024, 10.967], [1.808, 2.898, 5.687], [3.081, 8.616, 6.547], [7.359, 0.244, 17.31], [2.02, 9.058, 22.949], [9.092, 2.364, 15.302], [5.52, 9.056, 22.945], [2.069, 0.206, 19.245], [1.986, 4.081, 17.469], [6.867, 8.24, 17.671], [3.771, 2.659, 22.511], [0.266, 10.205, 17.391], [5.518, 4.222, 17.396], [5.521, 2.874, 18.922], [6.729, 6.712, 15.488], [3.773, 4.128, 21.12], [7.272, 4.127, 21.129], [8.95, 3.8, 16.721], [2.029, 6.615, 22.893], [6.947, 2.714, 16.722], [0.27, 4.131, 21.132], [7.269, 2.654, 22.515], [1.964, 5.372, 19.229], [1.974, 2.701, 18.957], [9.019, 6.614, 22.9], [3.623, 6.688, 18.894], [0.223, 1.361, 18.699], [1.915, 7.946, 19.226], [1.091, 1.438, 14.405], [3.595, 0.448, 17.16], [2.023, 3.807, 22.941], [7.274, 1.402, 20.929], [3.738, 1.644, 18.85], [3.778, 6.656, 20.935], [0.262, 1.405, 20.934], [6.394, 1.565, 13.633], [5.523, 5.246, 21.417], [0.268, 9.377, 21.135], [7.273, 6.655, 20.938], [3.732, 5.346, 17.394], [3.768, 9.376, 21.128], [9.018, 3.806, 22.949], [0.426, 6.331, 15.487], [2.127, 9.224, 17.641], [3.771, 7.908, 22.522], [0.283, 6.696, 18.809], [0.27, 7.91, 22.528], [9.02, 5.247, 21.425], [9.202, 7.965, 18.525], [5.521, 1.363, 22.881], [7.27, 7.907, 22.525], [3.769, 1.402, 20.929], [8.997, 0.354, 19.341], [7.272, 9.374, 21.13], [5.521, 6.612, 22.894], [5.479, 9.639, 17.309], [0.268, 2.659, 22.519], [5.547, 5.746, 19.175], [5.521, 10.49, 21.412], [0.272, 6.657, 20.943], [9.018, 9.058, 22.953], [2.018, 10.494, 21.418], [5.517, 3.804, 22.941], [7.47, 6.654, 18.793], [7.403, 5.095, 17.459], [3.165, 8.726, 15.954], [9.088, 5.581, 19.388], [2.018, 1.367, 22.885], [9.018, 10.494, 21.418], [7.334, 1.614, 18.792], [2.023, 5.247, 21.419], [9.03, 2.723, 18.512], [9.016, 1.364, 22.892], [4.254, 6.827, 14.425], [5.475, 0.274, 19.135], [8.909, 9.208, 16.934], [0.54, 2.532, 16.857], [3.804, 1.967, 14.61], [4.593, 7.841, 9.975], [3.748, 2.886, 17.023], [8.73, 5.545, 11.794], [4.784, 0.352, 13.535], [7.408, 1.136, 15.253], [1.937, 4.586, 15.347], [0.169, 5.126, 17.298], [5.421, 9.826, 11.922], [0.105, 1.928, 15.425], [1.041, 5.226, 11.573], [3.418, 3.935, 14.168], [2.782, 9.566, 12.1], [4.159, 8.455, 18.251], [3.683, 1.625, 16.108], [8.225, 6.498, 15.396], [8.676, 10.121, 15.197], [9.14, 5.214, 15.19]]}, "structure_after_r2SCAN": {"cell_angstrom": [10.5, 10.5, 28.0], "elements": "O Si O Si O O Si Si O Si O Si O O O O Si O O O O Si Si O O O Si O O O O O Si O O O O Si O O O O Si O O Si Si Si O O O Si O O Si O O O O O O Si Si O O O O O Si Si Si Si O O O O O Hf O Hf O Hf O O O O Hf O O O Hf O O O Hf Hf O O O O O Hf O O O Hf O O O O O Hf Hf Hf Hf Hf Hf O O Hf O O O O Hf Hf O Hf O O Hf O Hf O O O O Hf Hf Hf O O O O Sn O O O O O Sn Sn O O O Be O Sn Be O Be Be O O", "tags": "11000111100000111010100001100110101010001001010000001100100111111111110012121112111122121221121111122122122212211212212221221212222211112212121111111111111111111111", "positions_angstrom": [[5.618, 10.16, 15.304], [6.929, 2.396, 10.952], [5.775, 4.204, 5.308], [0.482, 7.724, 5.951], [7.397, 4.171, 7.318], [2.693, 3.854, 9.858], [5.521, 0.051, 10.473], [3.124, 7.852, 14.466], [3.63, 4.746, 12.337], [7.151, 4.893, 5.871], [1.87, 5.605, 8.187], [2.647, 4.184, 8.197], [4.549, 8.046, 6.209], [10.038, 4.964, 7.183], [7.109, 2.803, 9.398], [6.246, 5.723, 10.547], [5.922, 6.985, 9.634], [0.224, 9.252, 5.407], [7.366, 7.78, 9.623], [6.677, 8.81, 7.322], [5.526, 1.607, 10.968], [1.114, 0.074, 5.86], [10.056, 5.0, 5.552], [2.691, 8.866, 8.112], [0.391, 0.531, 7.228], [9.962, 1.147, 9.467], [2.374, 4.219, 11.425], [0.072, 7.45, 7.527], [1.223, 1.496, 5.078], [10.074, 5.862, 9.624], [0.269, 1.126, 11.895], [8.544, 4.627, 5.047], [3.387, 8.916, 9.594], [0.797, 4.043, 5.071], [2.043, 2.955, 12.491], [3.434, 2.932, 5.363], [6.821, 10.271, 9.532], [5.918, 7.465, 6.84], [4.088, 4.281, 7.462], [10.306, 6.548, 5.069], [1.696, 7.144, 14.183], [8.363, 1.619, 7.413], [0.286, 5.98, 8.207], [9.931, 3.4, 10.736], [2.669, 10.062, 5.913], [7.121, 5.24, 11.806], [9.507, 0.617, 8.035], [7.537, 9.067, 8.668], [5.611, 6.534, 8.133], [2.092, 7.518, 5.899], [8.942, 9.605, 8.14], [4.738, 3.371, 6.265], [8.219, 1.522, 11.405], [1.133, 7.326, 16.921], [7.131, 2.637, 7.802], [1.788, 3.089, 7.325], [6.87, 3.669, 11.912], [5.706, 2.26, 7.036], [6.842, 6.506, 5.903], [6.461, 5.949, 13.07], [4.193, 10.338, 9.587], [9.717, 1.798, 10.889], [5.7, 5.967, 14.476], [9.324, 7.415, 15.681], [5.213, 4.442, 15.012], [2.343, 8.845, 10.79], [3.488, 8.975, 13.361], [2.822, 0.52, 12.377], [1.54, 1.412, 12.83], [10.049, 4.99, 10.972], [1.808, 2.898, 5.687], [3.081, 8.616, 6.547], [7.402, 0.126, 17.215], [2.068, 8.941, 22.854], [9.15, 2.187, 15.273], [5.568, 8.939, 22.85], [2.11, 0.086, 19.15], [2.031, 3.954, 17.396], [6.912, 8.127, 17.597], [3.819, 2.541, 22.416], [0.286, 10.076, 17.3], [5.571, 4.098, 17.311], [5.568, 2.762, 18.839], [6.768, 6.547, 15.483], [3.821, 4.011, 21.025], [7.32, 4.01, 21.034], [8.981, 3.678, 16.635], [2.077, 6.498, 22.798], [6.988, 2.591, 16.633], [0.318, 4.014, 21.037], [7.318, 2.537, 22.42], [2.01, 5.255, 19.137], [2.035, 2.589, 18.899], [9.068, 6.497, 22.805], [3.667, 6.565, 18.799], [0.27, 1.236, 18.614], [1.956, 7.821, 19.139], [1.146, 1.318, 14.365], [3.648, 0.334, 17.076], [2.072, 3.689, 22.846], [7.322, 1.284, 20.834], [3.789, 1.529, 18.764], [3.827, 6.539, 20.84], [0.311, 1.288, 20.839], [6.422, 1.461, 13.588], [5.571, 5.128, 21.322], [0.316, 9.259, 21.04], [7.321, 6.537, 20.843], [3.782, 5.222, 17.306], [3.817, 9.259, 21.033], [9.066, 3.688, 22.854], [0.462, 6.197, 15.402], [2.15, 9.096, 17.559], [3.82, 7.79, 22.426], [0.321, 6.563, 18.716], [0.318, 7.792, 22.433], [9.068, 5.129, 21.33], [9.248, 7.829, 18.42], [5.57, 1.245, 22.786], [7.319, 7.789, 22.43], [3.817, 1.284, 20.834], [9.042, 0.234, 19.249], [7.321, 9.256, 21.036], [5.57, 6.495, 22.799], [5.505, 9.514, 17.222], [0.317, 2.541, 22.424], [5.593, 5.632, 19.086], [5.569, 10.373, 21.317], [0.32, 6.54, 20.848], [9.066, 8.94, 22.858], [2.067, 10.376, 21.323], [5.566, 3.687, 22.846], [7.512, 6.527, 18.703], [7.456, 4.951, 17.396], [3.159, 8.638, 15.865], [9.134, 5.46, 19.297], [2.067, 1.249, 22.79], [9.067, 10.376, 21.324], [7.381, 1.495, 18.701], [2.072, 5.13, 21.324], [9.076, 2.601, 18.426], [9.065, 1.246, 22.797], [4.291, 6.728, 14.432], [5.525, 0.152, 19.047], [8.936, 9.075, 16.834], [0.62, 2.382, 16.803], [3.852, 1.854, 14.544], [4.59, 7.834, 9.973], [3.793, 2.766, 16.946], [8.739, 5.517, 11.779], [4.818, 0.24, 13.48], [7.458, 0.994, 15.172], [1.978, 4.447, 15.283], [0.2, 4.987, 17.21], [5.484, 9.752, 11.88], [0.164, 1.777, 15.393], [1.048, 5.166, 11.611], [3.465, 3.817, 14.109], [2.753, 9.475, 12.072], [4.19, 8.328, 18.146], [3.711, 1.511, 16.033], [8.263, 6.352, 15.316], [8.696, 9.959, 15.089], [9.167, 5.066, 15.096]]}, "run_times": ["melt and quench of 2 cells with the learned potential PET-MAD, 64 runs (164 atoms): 2,167 to 7,486 s each on 4 vCPUs (AMD EPYC, Intel Xeon).", "r²SCAN relaxation, 128 runs (164 atoms): 135 to 988 s each on 16 vCPUs (AMD EPYC, Intel Xeon).", "HSE06 single point, 4 runs (164 atoms): 730 to 1,393 s each on 16 vCPUs (AMD EPYC, Intel Xeon)."]}